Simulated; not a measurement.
{"formula": "InGa7As8", "space_group": "F-43m", "property": "Raman spectrum", "method": {"name": "harmonic modes at Γ, from force constants, Born charges and Raman tensors by perturbation theory in r²SCAN, with Placzek's formula for a powder's areas at 532 nm and 300 K, off resonance", "program": "The DFT code, with our own scripts for the modes, their symmetries and their areas", "known_error": "In our tests on 40 insulators, half of 110 measured Raman lines were met within 1.4%, and nine in ten within 7%."}, "notes": ["Strongest means of largest area. Widths aren't calculated, and a narrow line may stand taller.", "Only a few kinds of bond are examined in naming a mode's motion, so it may also stretch others."], "caution": "Some of these results are doubtful; see the notes after them.", "structure": {"cell": {"a": 11.448}, "sites": [["In", "4a", 0, 0, 0], ["Ga", "4b", 0.5, 0.5, 0.5], ["Ga", "24g", 0.0001, 0.25, 0.25], ["As", "16e", 0.1298, 0.1298, 0.1298], ["As", "16e", 0.625, 0.625, 0.625]], "relaxed_in": "r²SCAN", "starting_structure": "an ordered model of a disordered alloy, made by putting other elements into a structure from the Materials Project or the Crystallography Open Database and relaxing it with the learned potential PET-OMat"}, "values": {"lines_allowed_by_symmetry": 14, "strongest_line_cm-1": null, "strongest_line_percent_of_area": null, "strongest_line_efficiency_1e-9_per_cm_per_sr": null, "total_efficiency_1e-9_per_cm_per_sr": null, "lines": [{"frequency_cm-1": 55, "symmetry": "T2", "area_percent_of_strongest": null, "kinetic_energy_and_motion": "As 40%, In 39%, Ga 21%"}, {"frequency_cm-1": 62, "symmetry": "E", "area_percent_of_strongest": null, "kinetic_energy_and_motion": "Ga 50%, As 50%"}, {"frequency_cm-1": 78, "symmetry": "T2", "area_percent_of_strongest": null, "kinetic_energy_and_motion": "Ga 53%, As 42%"}, {"frequency_cm-1": 199, "symmetry": "T2", "area_percent_of_strongest": null, "kinetic_energy_and_motion": "Ga 44%, As 41%"}, {"frequency_cm-1": 207, "symmetry": "A1", "area_percent_of_strongest": null, "kinetic_energy_and_motion": "As 52%, Ga 48%"}, {"frequency_cm-1": 215, "symmetry": "E", "area_percent_of_strongest": null, "kinetic_energy_and_motion": "As 99%"}, {"frequency_cm-1": 218, "symmetry": "A1", "area_percent_of_strongest": null, "kinetic_energy_and_motion": "As 82%, Ga 18%"}, {"frequency_cm-1": 225, "symmetry": "T2", "area_percent_of_strongest": null, "kinetic_energy_and_motion": "As 51%, Ga 35%"}, {"frequency_cm-1": 227, "symmetry": "T2", "area_percent_of_strongest": null, "kinetic_energy_and_motion": "Ga 81%, As 16%; stretches Ga–As"}, {"frequency_cm-1": 237, "symmetry": "A1", "area_percent_of_strongest": null, "kinetic_energy_and_motion": "As 66%, Ga 34%"}, {"frequency_cm-1": 244, "symmetry": "T2", "area_percent_of_strongest": null, "kinetic_energy_and_motion": "As 57%, Ga 41%; stretches Ga–As"}, {"frequency_cm-1": 249, "symmetry": "T2", "area_percent_of_strongest": null, "kinetic_energy_and_motion": "As 54%, Ga 34%"}, {"frequency_cm-1": 254, "symmetry": "E", "area_percent_of_strongest": null, "kinetic_energy_and_motion": "As 51%, Ga 49%; stretches Ga–As"}, {"frequency_cm-1": 259, "symmetry": "T2", "area_percent_of_strongest": null, "kinetic_energy_and_motion": "Ga 51%, As 48%; stretches Ga–As"}], "optical_modes_by_where_symmetry_allows_them": {"Raman": "3A1 + 3E", "Raman and infrared": "8T2", "neither Raman nor infrared": "4T1"}, "mean_electronic_permittivity": 11.99}, "ground_state": {"method": "r²SCAN", "program": "dft", "energy_above_hull_meV_per_atom": 14, "magnetic_order": "none"}, "notes_on_the_results": {"notes": ["In r²SCAN the least direct gap is only 0.68 eV, under our limit of 0.7 eV, below which a response of third order depends strongly on the gap, and may not be converged. So the lines' areas are unsettled, and nothing that rests on them counts as a value.", "By the unsettled areas, the line of largest area, at 259 cm⁻¹ and of symmetry T2, has an efficiency of 7920 × 10⁻⁹ per cm and steradian, and 79% of the area of all the transverse lines. Together, they have 10050 × 10⁻⁹ per cm and steradian.", "With a least direct gap of only 0.68 eV in r²SCAN, the Raman strengths are rough, and in our test a gap of 1.2 eV gave ZnO the wrong strongest line. They grow fast as a gap narrows, so any error in the gap shows in them, and a laser of 2.33 eV that is near the real gap, or above it, gives other strengths, by resonance.", "Polar modes are given at their transverse frequencies, with only the Raman area that is scattered within about 15 cm⁻¹ of those. Their longitudinal and oblique waves scatter at other frequencies, up to 280 cm⁻¹, and are left out of the lines, the total and the shares.", "A separate calculation of its harmonic spectrum, by frozen waves, found no imaginary mode at its own wavevectors.", "The remaining notes are on the crystal's structure and ground state.", "At its size, the gap in r²SCAN is typically 20 to 40% too narrow, by our tests, and can be under half the real one."]}, "run_times": {"this_property": ["r²SCAN DFPT Γ-point phonons, permittivity and Born charges with their ground state (16 atoms, 5×5×5 k-mesh, further k-points of its own for the field's response): 1.9 min on 16 vCPUs (AMD EPYC).", "r²SCAN DFPT Raman tensors and χ⁽²⁾ with their ground state (16 atoms, 3×3×3 k-mesh, 5×5×5 k-mesh for the density and further k-points of its own for the field's response): 20 min on 16 vCPUs (AMD EPYC).", "Together these used 5.7 vCPU-hours."]}}